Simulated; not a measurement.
{"formula": "Sb4Se3S3", "space_group": "Pmc2_1", "property": "point defect", "of": {"defect": "S vacancy", "site": ["S", "2b", 0.5, 0.4454, 0.2651]}, "method": {"name": "DD-RSH-CAM supercell at one k-point, with the atoms held where r²SCAN+rVV10 left them after a search in PBEsol, and corrected for its size", "program": "VASP 6.6.1, with our DFT code for the band gap and the permittivities, and pydefect 0.10.1 for the correction", "known_error": "Seven anion vacancies' levels were 0.2 eV from measured ones on average."}, "notes": ["Charges from +2 to 0 were calculated, in a supercell of 60 atoms whose images lie 11.4 Å apart. There, at one mean-value k-point, away from Γ, VASP relaxed nine defect structures with PBEsol, and then, with r²SCAN+rVV10, the best at each charge that the defect held. A relaxation stops, often at its first step in the second functional, once it is predicted to gain under 4 meV more in the first or 8 meV in the second, and that gain is counted. One that runs out of steps may have up to 50 meV left. The size correction (after Kumagai and Oba) uses a static permittivity of 12 to 130 by axis. Of three sites it is on the one that is lowest at a charge of +2, by 0.14 and 0.16 eV in PBEsol. Its other charges were started only there, and on another site its levels may differ.", "The remaining notes are on the crystal's structure and ground state.", "Without spin–orbit coupling, a narrow gap in r²SCAN+rVV10 of a compound of Sb, Te, Hg or Tl can be too wide as well as too narrow."], "caution": "Some of these results are doubtful; see the notes after them.", "structure": {"cell": {"a": 3.913, "b": 11.407, "c": 11.611}, "sites": [["Sb", "2a", 0, 0.0885, 0], ["Sb", "2a", 0, 0.2937, 0.3222], ["Sb", "2b", 0.5, 0.2098, 0.6225], ["Sb", "2b", 0.5, 0.4212, 0.9395], ["Se", "2a", 0, 0.049, 0.6869], ["Se", "2a", 0, 0.3815, 0.5285], ["Se", "2b", 0.5, 0.1233, 0.4152], ["S", "2a", 0, 0.3099, 0.8472], ["S", "2b", 0.5, 0.1968, 0.0932], ["S", "2b", 0.5, 0.4454, 0.2651]], "relaxed_in": "r²SCAN+rVV10", "starting_structure": "a calculated one from the Materials Project"}, "values": {"host_band_gap_eV": 1.44, "stable_charges": [2, 0], "further_charges_may_be_stable": true, "transition_levels": [{"charges": "+2/0", "above_valence_band_eV": 1.06, "below_conduction_band_eV": 0.38}]}, "ground_state": {"method": "r²SCAN+rVV10", "program": "our DFT code", "energy_above_hull_meV_per_atom": 7, "magnetic_order": "none"}, "notes_on_the_results": {"notes": ["VASP then ran DD-RSH-CAM on three of the defect's structures and on the perfect cell, with the atoms held. Those are the states that were stable in r²SCAN or might become so, and the hybrid hasn't tested any other charge. The valence-band top is the perfect cell's highest level, moved by r²SCAN's step from its k-point to the true top, and the gap of 1.4 eV is DD-RSH-CAM's by our DFT code. These values leave out spin–orbit coupling, which narrows the ground state's gap by 0.05 eV. DD-RSH-CAM's share of exact exchange falls from 100% at short range to 7% at long range, which is the inverse of the crystal's electronic permittivity, and is half way between at 0.4 Å.", "As the Fermi level rises through the gap, the defect's charge seems to go from +2 to 0. (+2/0) lies 1.06 eV above the valence-band top and 0.38 eV below the conduction-band bottom. It takes more than one electron at once (negative U), and there the charge +1 lies 0.37 eV higher by a hydrogen-like estimate. No negative state was found to be stable in the gap.", "Counting from the valence-band top, the study from r²SCAN+rVV10's energies, in HSE06's gap of 1.5 eV, has (+2/0) at 1.02 eV. That puts (+2/0) 0.48 eV below HSE06's conduction-band bottom.", "At a charge of +2, its 3 nearest Sb (at first 2.53 to 2.69 Å away) move by 0.2 to 0.6 Å outwards. At a charge of 0, its 3 nearest Sb (at first 2.53 to 2.69 Å away) move by up to 0.3 Å outwards and 0.5 Å inwards.", "No run was made at a negative charge, since the search stops where PBEsol shows no level of the defect's own for more electrons, so such a state isn't ruled out.", "The study in r²SCAN has these doubts, which the hybrid hasn't tested. A separate search, for the crystal's doping limits, found this defect lower, with a formation energy at the valence-band top of 2.29 eV at a charge of −1 and 3.18 eV at −2, though perhaps on another site. So a stable charge or a level may be missing or wrong here."]}, "run_times": {"this_property": ["Our DFT code, r²SCAN DFPT permittivity and Born charges with their ground state (20 atoms, 40 k-points, 160-point k-mesh for the density and further k-points of its own for the field's response): 30 min on 4 vCPUs (Intel Xeon Platinum 8375C).", "Our DFT code, RPA@r²SCAN dielectric matrix at one q-point with its ground state (20 atoms, 2 k-points, 2,162 empty bands, 100 eV screening cutoff): 2.0 min on 16 vCPUs (Intel Xeon).", "Our DFT code, DD-RSH-CAM single point (20 atoms, 32 k-points): 1.8 min on 32 vCPUs (AMD EPYC).", "Our DFT code, DD-RSH-CAM's screened stand-in single point with band energies (20 atoms, 32 k-points, bands at 2 k-points): 3.0 min on 32 vCPUs (Intel Xeon).", "Our DFT code, r²SCAN single point, 2 runs (20 atoms): 11 s (20 k-points) and 1.7 min (90 k-points) on 4 vCPUs.", "Our DFT code, r²SCAN single point with band energies, 3 runs (20 atoms): from 8 s (48 k-points, bands at 4 k-points) to 37 s (20 k-points, bands at 60 k-points) on 16 vCPUs, summing to 73 s.", "Our DFT code, r²SCAN single point with band energies (20 atoms, 20 k-points, bands at 13 k-points): 23 s on 4 vCPUs (AMD EPYC 9R45).", "Our DFT code, HSE06 single point with band energies (20 atoms, 32 k-points, bands at 2 k-points): 2.9 min on 32 vCPUs (AMD EPYC).", "Our DFT code, r²SCAN DFPT Γ-point phonons, permittivity and Born charges with their ground state (20 atoms, 40 k-points, 160-point k-mesh for the density and further k-points of its own for the field's response): 13 s on one H100 GPU.", "Our DFT code, r²SCAN DFPT Γ-point phonons with their ground state (20 atoms, 162 k-points): 4.8 min on 16 vCPUs (AMD EPYC).", "pydefect, finite-size charge corrections, 10 runs: 2 to 4 s each on 4 vCPUs, summing to 34 s.", "Its runs, timed or not, include those on the perfect crystal, and the semilocal search for the defect's structures."]}}